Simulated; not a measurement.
{"property": "adsorption energy", "adsorbate": "GeH4", "adsorbate_name": "germane", "adsorbate_formula": "H4Ge", "surface": "bare CoSi₂(111), ending in a Si–Co–Si trilayer", "series": ["Adsorption of the hydrides of Ge, As, Se and Br on bare CoSi₂(111), ending in a Si–Co–Si trilayer, changing the element", "Adsorption of the compounds MH4 on bare CoSi₂(111), ending in a Si–Co–Si trilayer, changing the central atom M", "Adsorption of GeH4 on bare silicides and aluminides, changing the compound"], "definition": "The energy of the slab with one adsorbate, less those of the relaxed clean slab and the free adsorbate, so that a negative one means binding. It has no zero-point, thermal or spin–orbit term.", "method": "Plane-wave PAW DFT, with a dipole correction and Gaussian smearing of 0.2 eV, extrapolated to none. r²SCAN+rVV10 relaxed the slabs at a cutoff of 570 eV with a shifted 3×3 mesh. rev-vdW-DF2 and vdW-DF2 each relaxed the lowest structure and its references again, with no search of its own (so a looser form may be lower in it) and with the slab scaled to its own lattice, at 510 eV (570 for vdW-DF2). The free adsorbate is in a box, at Γ with 0.01 eV of smearing. The DFT code's cutoffs are the middle of a smooth edge, and its single points have its search for lower electronic states. The slab's runs have no spin.", "slab": "The slab was cut from the bulk crystal, with 3 Si–Co–Si trilayers. The lowest is held at the bulk's places. Its cell has 54 Si and 27 Co, and one adsorbate on one side, which is 0.91 per nm².", "search": "The learned potential PET-MAD with D3 and another learned potential proposed poses from 208 starts and 48 further moves. DFT took a few steps in 10 trials, and went on to relax 5. The search was for the whole molecule, and didn't look for its reactions, whose products may lie much lower. Starts were put in contact, so a barrier may lie between the gas and a structure here.", "known_errors": "This sort of face wasn't checked against measurements. On others r²SCAN+rVV10 mostly bound small adsorbates too strongly, with mean errors of 23% for atoms, radicals and CO on bare metals, 31% for other molecules there and 41% on bare conducting compounds. Against the RPA on its own structures, on Cu, Ru, Mo and TiN, r²SCAN+rVV10 bound molecules more strongly by 0.42 eV on average (44%, in 38 cases), and atoms and radicals by 0.45 eV (12%, in 17). rev-vdW-DF2 did so by 21% and 13%. In 70 random cases, two searches that were at least as thorough as this one differed by over 0.05 eV in five (by up to 1.2 eV, or about 50%), and in a sixth only one of them found a minimum with the molecule whole. So a lower structure is missed in a few per cent or more. In 25 cases, 1.3 to 2 times the area moved the energy by 0.02 eV on average (1%), and 0.19 at most. On ten metallic faces two more held layers moved CO's and O's energies by 0.06 eV on average (2%), and by 0.13 at most.", "adsorption_energy_eV": {"r²SCAN+rVV10": -0.21, "rev-vdW-DF2": -0.2, "vdW-DF2": -0.19}, "agreement": "The 3 functionals agree on the sign. They span 0.02 eV, or 10% of r²SCAN+rVV10's value.", "lower_product_from_another_start": {"about": "So in r²SCAN+rVV10 the whole adsorbate is at best metastable. The barrier to this wasn't calculated and may be high, and other products may lie lower.", "binding": "It is split into GeH2 (bonded to the surface's Co and Si) and 2 × H (bonded to the surface's Si). Within the adsorbate 2 Ge–H bonds opened.", "energy_from_the_same_zero_eV": {"r²SCAN+rVV10": -1.32, "rev-vdW-DF2": -1.64, "vdW-DF2": -0.6}}, "in_r²SCAN+rVV10": {"geometry": {"about": "A bond here is a distance within 0.4 Å of the sum of two covalent radii, or 0.3 Å with H.", "binding": "No atom of it is within bonding distance of the surface, and it has no ordinary hydrogen bond.", "pair_that_comes_nearest_to_a_bond_ang": {"adsorbate Ge to surface Co": 4.18}, "height_of_its_lowest_Ge_over_the_outermost_Si_ang": 3.49, "its_most_changed_bonds_free_and_adsorbed_ang": {"Ge–H": [[1.519, 1.523], [1.519, 1.523], [1.519, 1.523], [1.52, 1.523]]}, "largest_move_in_the_slab_but_for_H_ang": {"Co": 0.03}, "shortest_distance_to_its_periodic_images_ang": 8.77}, "parts_of_the_energy_eV": {"straining_the_slab": 0.0, "straining_the_adsorbate": 0.0, "joining_the_two_in_those_shapes": -0.21}, "rVV10's_term_within_the_whole_eV": -0.15, "bader_charges_e": {"net_on_the_adsorbate's_atoms": -0.02}, "dipole_of_the_free_adsorbate_debye": 0.0, "work_function_clean_and_covered_eV": [5.33, 5.27], "d_band_centre_of_the_clean_site_from_the_fermi_level_eV": {"Co": -1.28}, "vibrations": {"about": "Harmonic and unscaled. The slab is fixed. Modes against the surface are rough, and those under 100 cm⁻¹ aren't listed.", "free_per_cm": [2177, 2176, 2176, 2163, 942, 941, 822, 820, 820], "adsorbed_per_cm": [2158, 2154, 2153, 2141, 928, 928, 813, 813, 803, 152, 151], "change_of_zero_point_energy_on_adsorption_eV": 0.02}, "other_relaxed_structures": [{"binding": "No atom of it is within bonding distance of the surface, and it has no ordinary hydrogen bond.", "energy_from_the_same_zero_eV": -0.18}], "structure": {"about": "In Å, from the slab's nearest atom, with z along the outward normal.", "cell_ang": [[11.259, 0.0, 0.0], [-5.629, 9.75, 0.0], [0.0, 0.0, 25.0]], "adsorbate": ["Ge -0.04 -2.13 3.51", "H -0.06 -2.11 5.03", "H -0.04 -3.57 3.01", "H 1.21 -1.42 3.00", "H -1.28 -1.41 2.97"], "nearest_atoms_of_the_slab": ["Si 0.00 0.00 0.00", "Si -1.88 -3.25 0.00", "Si 1.88 -3.25 0.00", "Co 0.00 -2.17 -0.67", "Si -3.75 0.00 0.02", "Si 3.75 0.00 0.02", "Si 0.00 -6.50 0.02", "Co -1.88 1.08 -0.64", "Co -3.75 -2.17 -0.64", "Si -1.88 -1.08 -1.44"]}}, "as_the_other_functionals_relaxed_it": {"rev-vdW-DF2": {"lattice_longer_by_percent": 0.8, "distance_from_its_Ge_to_Co_ang": 4.24}, "vdW-DF2": {"lattice_longer_by_percent": 3.1, "distance_from_its_Ge_to_Co_ang": 4.46}}, "orbital_levels_from_the_vacuum_eV": {"about": "An empty level within 1.2 eV of the vacuum is left out.", "r²SCAN+rVV10": {"free_adsorbate": {"highest_filled": -8.66}}}, "runs_below": "They are those on the slab with its adsorbate, and any that ran out of memory. The references' had like inputs, and are left out with their warnings. The first steps were stopped after six on purpose, which the DFT code can call a failure.", "run_times": ["relaxations with a learned potential, and not DFT (86 atoms): 13 s on one shared H100.", "search for poses with the learned potential PET-MAD-S 1.6.0 and D3 (86 atoms): 1,090 s on 16 vCPUs (AMD EPYC).", "r²SCAN+rVV10 first steps from several poses in the DFT code, 3 runs (86 atoms): 773 to 2,440 s each on 8 vCPUs (AMD EPYC, Intel Xeon).", "r²SCAN+rVV10 relaxation, 4 runs (86 atoms): 89 to 654 s each on 8 vCPUs (AMD EPYC, Intel Xeon).", "r²SCAN+rVV10 forces at displaced structures, for vibrations, in the DFT code (86 atoms): 2,390 s on 8 vCPUs (AMD EPYC).", "r²SCAN+rVV10 single point, 5 runs (86 atoms): 223 to 555 s each on 8 vCPUs (AMD EPYC, Intel Xeon).", "rev-vdW-DF2 relaxation, 2 runs (86 atoms): 108 to 397 s each on 8 vCPUs (AMD EPYC).", "rev-vdW-DF2 single point, 2 runs (86 atoms): 61 to 126 s each on 8 vCPUs (AMD EPYC, Intel Xeon).", "vdW-DF2 relaxation, 2 runs (86 atoms): 213 to 542 s each on 8 vCPUs (AMD EPYC).", "vdW-DF2 single point, 2 runs (86 atoms): 101 to 175 s each on 8 vCPUs (AMD EPYC, Intel Xeon)."]}